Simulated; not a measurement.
{"formula": "Ni5InAs", "space_group": "P4/mmm", "property": "relaxed structure and formation energy", "method": {"name": "r²SCAN", "program": "dft", "known_error": "On alloys and other crystals with few anions or none in our tests, it missed measured formation enthalpies by 0.05 eV per atom and volumes by 1.5% on average. Its competing phases and elements may have used any of our builds. Put on one zero, their energies agreed within 0.13 meV per atom in nine of ten, but about one magnetic run in fifty ended in another state."}, "notes": ["A learned potential took the relaxation's first steps, and DFT finished it. No distortion of lower symmetry was looked for, except any that an order of spins or orbitals brings, so the crystal may be unstable against one.", "The hull is built from a list of measured and predicted phases of these elements, in the same method. Most of those were relaxed by a learned potential and then loosely by DFT, which in a few left the potential's cell as it was.", "In our tests the cohesive energies of 22 transition metals missed by 0.4 eV per atom on average, and a compound carries its elements' errors in proportion.", "The states at the Fermi level are averaged over about 0.1 eV.", "A label such as Ni1 counts that element's sites, in the structure's order.", "Our list of phases has no other structure of this formula, so none was compared."], "structure": {"cell": {"a": 3.72, "c": 6.47}, "sites": [["Ni", "1a", 0, 0, 0], ["Ni", "4i", 0, 0.5, 0.2867], ["In", "1c", 0.5, 0.5, 0], ["As", "1b", 0, 0, 0.5]], "relaxed_in": "r²SCAN", "before_relaxation": {"source": "a calculated one, made by putting other elements into a structure from the Materials Project or the Crystallography Open Database and relaxing it with the learned potential PET-OMat", "space_group": "P4/mmm", "cell": {"a": 3.737, "c": 6.594}, "sites": [["Ni", "1a", 0, 0, 0], ["Ni", "4i", 0, 0.5, 0.2874], ["In", "1c", 0.5, 0.5, 0], ["As", "1b", 0, 0, 0.5]]}}, "values": {"formation_energy_eV_per_atom": -0.171, "energy_above_hull_meV_per_atom": 2, "cohesive_energy_eV_per_atom": 4.25, "band_gap_eV": 0.0, "states_at_fermi_level_per_eV_per_atom": 0.18, "unenhanced_sommerfeld_coefficient_mJ_per_K2_per_mol_of_atoms": 0.42, "density_g_per_cm3": 8.96, "volume_Å3_per_atom": 12.79, "magnetic_order": "none", "dimensions_of_bonding": 3, "is_polar": false, "nearest_neighbours_Å": {"Ni–As": 2.32, "Ni–In": 2.63, "Ni–Ni": 2.63}, "neighbours": {"Ni1": "8 Ni at 2.63 Å and 4 In at 2.63 Å [cuboctahedron]", "Ni2": "2 As at 2.32 Å (107° apart), 7 Ni (6 at 2.63 and 1 at 2.76 Å) and 2 In at 2.63 Å", "In": "12 Ni at 2.63 Å [cuboctahedron]", "As": "8 Ni at 2.32 Å [AsNi₈ cube]"}, "shortest_distances_of_other_pairs_Å": {"In–In": 3.72}, "lowest_mixture_of_other_formulas": [{"formula": "Ni12As5", "space_group": "I4/m", "share_of_atoms": 0.486, "formation_energy_eV_per_atom": -0.224, "structure_is_by_analogy": true}, {"formula": "NiIn", "space_group": "P6/mmm", "share_of_atoms": 0.286, "formation_energy_eV_per_atom": -0.222, "structure_is_from": "the Materials Project"}, {"formula": "Ni", "share_of_atoms": 0.229}], "energy_above_that_mixture_meV_per_atom": 2}, "notes_on_the_results": {"notes": ["The formation energy is relative to ferromagnetic fcc Ni, tetragonal In and black As (not its usual form).", "The relaxed crystal is itself among the listed phases, one built by analogy with a form of Pd₅InAs.", "No lower state came from starting with parallel spins.", "Its electrons could fill whole bands, but these overlap the next by at least 1.28 eV."]}, "run_times": {"relaxation_and_ground_state": ["r²SCAN single point, 5 runs (7 atoms): from 5 s (384 k-points, light settings) to 19 s (100 k-points, spin-polarised) on 4 vCPUs, summing to 53 s.", "r²SCAN relaxation (7 atoms, 392 k-points, 6 steps): 12 s on 4 vCPUs (Intel Xeon Platinum 8488C).", "r²SCAN single point with band energies (7 atoms, 486 k-points, bands at 234 k-points): 21 s on 4 vCPUs (Intel Xeon 6975P-C).", "Together these used 5.7 vCPU-minutes."]}}